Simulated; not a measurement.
{"formula": "K2VH2F8", "space_group": "P2_1/c", "property": "refractive index and optical absorption", "method": {"name": "r²SCAN+U by independent particles, moved to HSE06's gap, without excitons, local fields, phonons or spin–orbit coupling", "program": "dft", "known_error": "We have no test on magnets, and in our tests on 54 other crystals with direct gaps over 1.2 eV, it missed the refractive index measured below the gap by 3% on average."}, "notes": ["The onsets share the error of HSE06's gap. In our tests on 44 magnetic insulators of 3d metals, HSE06 missed the measured gap, mostly an edge of absorption, by 0.7 eV on average, and was usually too wide.", "Coordinates of k are in the reciprocal axes of the conventional cell.", "The remaining notes are on the crystal's structure and ground state.", "In our tests on five chlorides and bromides, the gap in r²SCAN with a U was up to 1.5 eV too narrow. We have tested no fluoride, whose gap may be several eV too narrow.", "r²SCAN+U can choose the wrong magnetic order, or give one to a crystal that really has none.", "A U can give moments to a compound with one d electron that really has none, as it does the metal SrVO₃, and VO₂, whose ions really pair."], "caution": "Some of these results are doubtful; see the notes after them.", "structure": {"cell": {"a": 5.242, "b": 7.974, "c": 8.534, "beta": 92.25}, "sites": [["K", "4e", 0.4271, 0.1866, 0.7104], ["V", "2a", 0, 0, 0], ["H", "4e", 0.1357, 0.6652, 0.0534], ["F", "4e", 0.0926, 0.2278, 0.9648], ["F", "4e", 0.1714, 0.0046, 0.1906], ["F", "4e", 0.2835, 0.5684, 0.4017], ["F", "4e", 0.2986, 0.6077, 0.0611]], "relaxed_in": "r²SCAN+U (U = 1 eV on V)", "starting_structure": "a guess, made by putting other elements into another crystal's structure, and relaxing or resizing it with learned potentials"}, "values": {"refractive_index_at_long_wavelengths": 1.45, "electronic_permittivity": 2.1, "refractive_index_at_589_nm": 1.46, "refractive_index_at_589_nm_by_polarisation": {"along b": 1.43, "at 6° from c": 1.46, "nearly perpendicular to the bc plane": 1.48}, "birefringence_at_long_wavelengths": 0.046, "birefringence_at_589_nm": 0.05, "abbe_number": 54, "onset_of_direct_absorption_at_1_per_μm_eV": 6.23, "onset_above_band_gap_eV": 2.78, "onset_of_direct_absorption_at_10_per_μm_eV": 6.45, "direct_absorption_at_589_nm_per_μm": 0, "efficiency_of_an_ideal_solar_cell_0.5_μm_thick_by_direct_absorption_percent": 0.2}, "ground_state": {"method": "r²SCAN+U", "program": "dft", "energy_above_hull_meV_per_atom": 0, "magnetic_order": "ferromagnetic", "kind_of_order_is_decided_in_this_method": false}, "notes_on_the_results": {"notes": ["Every transition is moved up by 1.90 eV, which makes the least direct gap 3.45 eV, as in HSE06. That is also its band gap.", "The transition across r²SCAN+U's least direct gap, at the zone-boundary point k = (0.5, 0, 0), is forbidden or nearly so: its Kane energy 2|p|²/m is under 0.01 eV. No transition at that point up to 3.0 eV higher has a mean Kane energy of 1 eV.", "Direct absorption that is under 1 per μm, but can still matter in a thick piece, begins at the least direct gap of 3.45 eV.", "Some polarisation reaches 1 per μm at 3.67 eV, but from 3.73 to 6.21 eV none does, and only at 6.43 eV do they all. The first polarisation lies perpendicular to the bc plane and the last at 8° from c, 83° apart. In between, the strongest absorption falls back to 0.00 per μm, at 3.88 eV.", "Up to 10 eV, the mean ε₂, smoothed by 0.1 eV, has peaks of 1.8 at 6.8 eV, 1.6 at 7.5 eV, 0.82 at 8.8 eV and 1.7 at 9.7 eV.", "The shift exceeds the gap that it corrects, so the strength of the absorption near the edge is uncertain. Where that absorption is strong, the index is uncertain too, even at long wavelengths. In a magnet one shift for all transitions is crude, and those within an ion's own shell, which colour many such crystals, are missing.", "A weaker band lies below the main absorption, and the onset at 1 per μm may be either's.", "The remaining notes are on the crystal's structure and ground state.", "The magnetic order is undecided, since the lowest states are too close to rank with confidence."]}, "run_times": {"this_property": ["HSE06 single point with band energies (26 atoms, 24 k-points, bands at 5 k-points, spin-polarised): 1.7 min on 16 vCPUs (Intel Xeon).", "r²SCAN+U single point with independent-particle optics (26 atoms, 128 k-points, 177 bands, k·p interpolation between the k-points, spin-polarised): 1.8 min on 16 vCPUs (Intel Xeon).", "r²SCAN+U single point with independent-particle optics (26 atoms, 128 k-points, 1 k-point for the optics, 47 empty bands, spin-polarised): 1.8 min on 16 vCPUs (Intel Xeon).", "Together these used 85 vCPU-minutes."]}}